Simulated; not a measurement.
{"formula": "BaTeF6", "space_group": "P2_1/c", "property": "electric field gradients and quadrupole couplings", "method": {"name": "r²SCAN", "program": "dft", "known_error": "In our tests on 74 crystals, 83 quadrupole couplings of various elements lay typically 10% from the measured ones, and within 25% four times in five, though small ones can be far off."}, "notes": ["The gradients are for atoms at rest. Vzz is the tensor's principal value of largest size. A coupling is the size of eQVzz/h, for the isotope's tabulated quadrupole moment Q (Stone, IAEA, INDC(NDS)-0833, 2021). A site's number counts its element's sites in the structure's order.", "Spin–orbit coupling is left out, which can move the gradients at and beside Te. In our tests it moved some heavy elements' by next to nothing, and Bi's in Bi₂Se₃ by over half.", "The remaining notes are on the crystal's structure and ground state.", "The gap of a halide in r²SCAN is typically 25 to 35% too narrow, by our tests.", "With spin–orbit coupling a gap in r²SCAN is usually too narrow, so it needn't be nearer the real one than the gap without."], "caution": "The crystal's structure or ground state is in some doubt; see the notes after the results.", "values": {"sites": {"Ba": {"Vzz_1e21_V_per_m2": 5.35, "asymmetry": 0.61, "Vzz_axis": "at 67° to its shortest bond (to F)", "isotope": "137Ba", "quadrupole_coupling_size_MHz": 30.5, "highest_NQR_line_MHz": 16.2}, "Te": {"Vzz_1e21_V_per_m2": -34.4, "asymmetry": 0.03}, "F1": {"Vzz_1e21_V_per_m2": 11.4, "asymmetry": 0.33}, "F2": {"Vzz_1e21_V_per_m2": 12.1, "asymmetry": 0.04}, "F3": {"Vzz_1e21_V_per_m2": 11.8, "asymmetry": 0.19}, "F4": {"Vzz_1e21_V_per_m2": 0.91, "asymmetry": 0.17}, "F5": {"Vzz_1e21_V_per_m2": 12.8, "asymmetry": 0.14}, "F6": {"Vzz_1e21_V_per_m2": 18.2, "asymmetry": 0.06}}}, "structure": {"cell": {"a": 4.675, "b": 12.77, "c": 8.638, "beta": 101.3}, "sites": [["Ba", "4e", 0.1531, 0.0056, 0.2889], ["Te", "4e", 0.41, 0.7253, 0.5368], ["F", "4e", 0.1376, 0.6016, 0.4901], ["F", "4e", 0.2226, 0.1942, 0.4505], ["F", "4e", 0.213, 0.7047, 0.8348], ["F", "4e", 0.2947, 0.5518, 0.0855], ["F", "4e", 0.3557, 0.1179, 0.8259], ["F", "4e", 0.428, 0.1543, 0.1196]], "relaxed_in": "r²SCAN", "starting_structure": "a guess, made by putting other elements into another crystal's structure, and relaxing or resizing it with learned potentials"}, "ground_state": {"method": "r²SCAN", "program": "dft", "energy_above_hull_meV_per_atom": 0, "magnetic_order": "none"}, "notes_on_the_results": {"notes": ["The remaining notes are on the crystal's structure and ground state.", "The ground state's band edges weren't searched for again with spin–orbit coupling, so its gap with that may be too wide."]}, "run_times": {"this_property": ["r²SCAN single point with electric field gradients (32 atoms, 84 k-points): 18 s on 16 vCPUs (AMD EPYC)."]}}